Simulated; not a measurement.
{"formula": "Mn3Au5", "space_group": "C2/m", "property": "electric field gradients and quadrupole couplings", "method": {"name": "r²SCAN", "program": "dft", "known_error": "These runs use the DFT code's usual PAW data, as the ground state did."}, "notes": ["The gradients are for atoms at rest. Vzz is the tensor's principal value of largest size. A coupling is the size of eQVzz/h, for the isotope's tabulated quadrupole moment Q (Stone, IAEA, INDC(NDS)-0833, 2021). A site's number counts its element's sites in the structure's order.", "Spin–orbit coupling is left out, which can move the gradients at and beside Au. In our tests it moved some heavy elements' by next to nothing, and Bi's in Bi₂Se₃ by over half.", "The gradients are those of the magnetic state, whose order, uneven filling of the orbitals or slight distortion can give a site a gradient or an asymmetry that the structure's symmetry forbids. Where it makes a site's atoms differ, the largest is given. An NQR line leaves out the hyperfine field of that order, which would split it.", "The remaining notes are on the crystal's structure and ground state.", "r²SCAN can give a metal moments that are too large, or that the real one lacks, and can choose the wrong order.", "r²SCAN's large moments on Mn made several metals' volumes over 5% too large in our tests."], "caution": "Some of these results are doubtful; see the notes after them.", "values": {"sites": {"Mn1": {"Vzz_1e21_V_per_m2": -2.46, "asymmetry": 0.9, "isotope": "55Mn", "quadrupole_coupling_size_MHz": 19.7, "highest_NQR_line_MHz": 5.28}, "Mn2": {"Vzz_1e21_V_per_m2": -0.6, "asymmetry": 0.28, "isotope": "55Mn", "quadrupole_coupling_size_MHz": 4.82, "highest_NQR_line_MHz": 1.43}, "Au1": {"Vzz_1e21_V_per_m2": 11.7, "asymmetry": 0.33, "Vzz_axis": "at 85° to its shortest bond (to Au)", "isotope": "197Au", "quadrupole_coupling_size_MHz": 154, "highest_NQR_line_MHz": 78.6}, "Au2": {"Vzz_1e21_V_per_m2": 10.1, "asymmetry": 0.99, "isotope": "197Au", "quadrupole_coupling_size_MHz": 133, "highest_NQR_line_MHz": 76.6}, "Au3": {"Vzz_1e21_V_per_m2": -6.99, "asymmetry": 0.43, "Vzz_axis": "towards a neighbouring Au", "isotope": "197Au", "quadrupole_coupling_size_MHz": 92.4, "highest_NQR_line_MHz": 47.6}}}, "structure": {"cell": {"a": 8.595, "b": 7.232, "c": 4.335, "beta": 94.04}, "sites": [["Mn", "2a", 0, 0, 0], ["Mn", "4i", 0.2671, 0, 0.4991], ["Au", "2b", 0, 0.5, 0], ["Au", "4e", 0.25, 0.25, 0], ["Au", "4h", 0, 0.221, 0.5]], "relaxed_in": "r²SCAN", "starting_structure": "a calculated one from the Alexandria database"}, "ground_state": {"method": "r²SCAN", "program": "dft", "energy_above_hull_meV_per_atom": 53, "magnetic_order": "antiferromagnetic"}, "notes_on_the_results": {"notes": ["By Löwdin's projections in the DFT code, Au1's d orbitals hold 9.75 electrons, and dxy + dx²−y² − (dxz + dyz)/2 − dz² is 0.00, with z along the axis of Vzz; Au2's d orbitals hold 9.72 electrons, and dxy + dx²−y² − (dxz + dyz)/2 − dz² is 0.00, with z along the axis of Vzz; Au3's d orbitals hold 9.71 electrons, and dxy + dx²−y² − (dxz + dyz)/2 − dz² is 0.00, with z along the axis of Vzz. These counts move charge from anions to cations, so they compare only between sites with like neighbours, and to about 0.03 electron. A positive imbalance makes Vzz more positive, but uneven p orbitals, which aren't counted, often outweigh it.", "The gradient at Au1, Au2 and Au3 is less sure than the known error says. Those of linear gold(I) were 11 to 38% too small, and those of square-planar gold(III) up to 1.9 mm/s off, most of all where the measured one is near zero.", "At Mn1 and Mn2, a coarser mesh of k-points may change the gradient by up to a quarter, or by 0.04 × 10²¹ V/m² where it is small.", "Where the asymmetry is near 1, Vzz's sign and axis say little.", "The remaining notes are on the crystal's structure and ground state.", "The crystal's relaxation began in space group Cmmm with 8 atoms in the primitive cell, and didn't keep that symmetry.", "Another structure of this formula, one from Alexandria in space group P4/mmm, lies 51 meV per atom below the crystal."]}, "run_times": {"this_property": ["r²SCAN single point with electric field gradients (16 atoms, 9×9×9 k-mesh, spin-polarised): 2.2 min on 16 vCPUs (Intel Xeon).", "r²SCAN single point with electric field gradients on a coarser k-mesh as a check (16 atoms, 7×7×7 k-mesh, spin-polarised): 95 s on 16 vCPUs (Intel Xeon).", "r²SCAN single point (16 atoms, 7×7×7 k-mesh, spin-polarised): 67 s on 16 vCPUs (Intel Xeon).", "Together these used 79 vCPU-minutes."]}}